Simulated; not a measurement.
{"material": "amorphous SiO₂/largely crystalline HfO₂ with an oxide layer of 50% Ho and 50% W", "family": "dipole layers between amorphous silica and largely crystalline hafnia", "design": {"dopant": "W", "codopant": "Ho", "share": 50}, "added_cations_1e14_per_cm2": {"Ho": 3.63, "W": 3.63}, "method": "Learned potentials made this structure. NEP89 quenched the two films, and PET-MAD relaxed them, and then, with every mass set to 25 u, melted the middle of the stack at 5000 K, held it at 3200 K for 4.5 ps, cooled it to 1400 K in 9 ps and then to 100 K, and relaxed it. r²SCAN in our DFT code at 500 eV (PAW, Γ point, dipole correction) then relaxed it for up to 12 steps, towards 0.12 eV/Å. Atoms tagged 0 stayed where the potentials put them, and those tagged 2 moved as one body. The undoped stacks' and crystalline oxides' values were calculated beforehand in our DFT code, with the same PAW files. A threshold shift is the vacuum step of a blank, which is the same stack with a layer of HfO₂, less this stack's. The learned potential is poor for open 4f shells, so it melted Y in place of Ho, and only the DFT relaxation tells the two apart. There Ho is trivalent, with its 4f electrons held in the core, so their levels are left out of the gap.", "check_against_measurements": "This method missed its check: for six elements, differences between mean shifts were 0.32 V off, where 0.25 was allowed and predicting no change gives 0.44. That supports a large change's direction, and not its size. The other quantities are unchecked. No measured shift was compared for Ho. No measured shift was compared for W.", "limits": "There is no silicon channel, gate metal or fixed charge, and the layer was put at the interface by hand. The potentials have no explicit long-range electrostatics. PET-MAD's energies favour large dipoles more than r²SCAN's do, so it probably exaggerates differences between layers. The slab's free faces can set its gap. The melt's height is fixed by an assumed volume for each oxide, which the added thickness mostly repeats.", "note": "This is one small glass. Its step scatters from glass to glass by 0.6 to 1.2 V, depending on the layer, so only the mean of many is a prediction. A state's shares are as our DFT code divides it among the atoms, and another division would give other shares.", "caution": "Some of these results are doubtful; see the notes after them.", "zero_of_the_shifts": "The blank only adds HfO₂ to HfO₂, which should shift nothing, yet its vacuum step lies 0.26 ± 0.05 V from that of the stack with no layer, for an unknown cause. So the zero of these shifts is unsure by about that much, and those from the blank were mostly more negative than the measured ones. This layer's mean shift is negative from the blank and positive from the stack with no layer, so the calculation doesn't show which way it moves a threshold.", "threshold_shift_of_all_cells_V": {"mean": -0.226, "standard_error": 0.082, "cells": 126, "mean_from_the_stack_with_no_layer": 0.037}, "r2SCAN": {"vacuum_step_hafnia_less_silica_eV": -0.784, "slab_gap_eV": 3.045, "highest_filled_state_shares": {"O": 0.95, "Si": 0.0, "Hf": 0.05, "W": 0.0, "Ho": 0.0}, "lowest_empty_state_shares": {"O": 0.39, "Si": 0.0, "Hf": 0.04, "W": 0.57, "Ho": 0.01}, "threshold_shift_V": -0.633, "largest_force_left_eV_per_angstrom": 0.08, "dopants": {"Ho": {"effective_coordination_number": 6.37, "oxygen_bond_angstrom": 2.336, "share_of_its_oxygens_on_Si": 0.35, "share_of_its_oxygens_on_Hf": 0.4}, "W": {"effective_coordination_number": 4.94, "oxygen_bond_angstrom": 1.872, "share_of_its_oxygens_on_Si": 0.19, "share_of_its_oxygens_on_Hf": 0.48}}, "Si_O_Si_bridges": 43, "oxygens_on_one_Si": 10, "O_O_bonds": 0}, "structure_from_the_learned_potentials": {"cell_angstrom": [10.5, 10.5, 30.0], "elements": "O O O O O O Si O O O O O Si Si O O Si O O Si O O Si Si O O O Si O Si Si O O O O O Si O O O Si O O Si Si Si O Si Si Si Si Si O O Si Si O O O O O Si O O Si O O O O O O O Hf O Hf Hf O Hf Hf Hf O Hf O O O O O O O Hf Hf O Hf Hf O O O O Hf O O O Hf O O O O Hf O O O O O Hf O O O Hf Hf Hf O Hf O O O Hf Hf O O O O O O O O O O Hf Hf O O O Hf O O O O O O W W O O O Ho O O O O O O W O O Ho Ho W Ho O O", "tags": "11011101000011110100001111110101011001101010001011111001111110011000000121112121222212212121211121221121211211122111211112222122112212222121112211111111111111111111111111", "positions_angstrom": [[6.572, 3.358, 15.125], [6.431, 7.737, 13.027], [5.738, 10.232, 6.329], [8.758, 4.148, 13.674], [2.303, 0.666, 14.275], [4.399, 0.877, 10.827], [6.43, 6.566, 7.557], [9.962, 8.255, 14.241], [1.25, 0.537, 7.442], [0.655, 1.933, 5.322], [3.642, 8.702, 6.767], [6.142, 5.999, 9.079], [7.341, 4.522, 14.343], [5.268, 7.029, 10.016], [10.047, 1.424, 9.1], [6.356, 10.255, 12.241], [0.728, 7.141, 7.958], [2.229, 1.7, 9.514], [9.621, 7.134, 5.412], [8.644, 1.46, 8.297], [10.139, 5.967, 7.716], [3.02, 0.403, 5.649], [5.472, 6.435, 12.917], [10.393, 0.804, 11.908], [8.538, 8.787, 11.954], [8.943, 1.485, 11.655], [0.703, 8.08, 11.932], [9.36, 4.772, 12.283], [0.461, 9.756, 5.217], [6.91, 8.792, 11.867], [0.999, 1.764, 8.479], [4.832, 6.352, 11.418], [2.16, 6.698, 7.306], [0.936, 7.668, 9.487], [6.466, 2.316, 11.661], [4.944, 6.432, 6.843], [1.363, 0.512, 5.826], [7.73, 2.312, 9.345], [10.49, 0.024, 13.348], [7.773, 0.113, 8.07], [3.327, 0.481, 9.684], [8.379, 9.39, 5.9], [7.414, 5.818, 15.29], [7.14, 9.61, 6.957], [4.124, 10.233, 6.707], [3.674, 7.267, 7.478], [3.012, 3.712, 12.545], [10.28, 2.947, 6.307], [1.145, 8.881, 10.559], [9.737, 7.879, 12.63], [1.465, 3.387, 12.627], [7.911, 2.541, 10.944], [5.915, 4.959, 17.484], [0.056, 8.493, 7.363], [9.87, 8.713, 5.91], [5.45, 1.1, 12.052], [1.022, 1.956, 12.009], [0.219, 10.208, 10.75], [6.266, 4.986, 13.133], [5.96, 7.44, 16.553], [4.798, 9.623, 15.11], [9.252, 5.818, 6.36], [8.962, 2.128, 6.845], [6.218, 8.3, 10.467], [6.867, 6.115, 16.817], [9.746, 4.379, 5.716], [3.961, 7.389, 9.073], [6.796, 8.162, 7.621], [7.65, 5.815, 6.765], [4.055, 0.388, 8.2], [0.745, 3.134, 7.622], [2.594, 9.59, 10.201], [5.165, 6.594, 23.253], [0.991, 2.838, 16.681], [3.336, 7.988, 20.501], [8.528, 0.012, 18.565], [5.164, 2.71, 24.727], [6.91, 8.125, 20.527], [3.414, 4.006, 24.357], [10.17, 7.17, 17.069], [1.665, 2.71, 24.729], [6.916, 9.257, 24.354], [10.415, 0.227, 22.968], [6.914, 2.756, 22.772], [5.097, 6.81, 21.103], [5.167, 7.962, 24.724], [5.164, 10.402, 24.779], [1.126, 3.535, 14.246], [3.413, 2.755, 22.772], [8.436, 5.308, 19.518], [3.415, 9.256, 24.354], [8.692, 1.705, 21.108], [6.912, 4.006, 24.356], [10.476, 2.457, 20.522], [1.735, 3.0, 19.149], [1.248, 8.098, 16.282], [3.415, 0.228, 22.965], [4.763, 1.47, 13.484], [8.663, 6.592, 23.254], [10.418, 8.007, 22.768], [4.117, 2.417, 15.815], [8.389, 5.997, 17.529], [10.415, 9.254, 24.355], [1.664, 1.613, 21.203], [3.416, 5.479, 22.967], [4.019, 8.941, 18.22], [5.155, 1.642, 21.222], [1.664, 6.592, 23.252], [7.929, 0.799, 16.853], [9.192, 6.373, 12.392], [3.351, 4.5, 20.458], [8.665, 7.961, 24.725], [8.664, 10.403, 24.784], [6.867, 2.597, 20.575], [10.296, 4.452, 20.216], [2.36, 8.716, 14.217], [10.416, 2.754, 22.774], [10.465, 8.153, 20.67], [1.661, 5.247, 19.533], [3.447, 2.51, 20.547], [8.624, 6.772, 21.1], [5.166, 1.343, 23.254], [3.416, 8.005, 22.77], [1.664, 5.152, 24.78], [5.164, 5.152, 24.781], [1.542, 1.346, 17.825], [1.664, 1.342, 23.256], [8.666, 2.711, 24.729], [1.66, 9.098, 20.262], [10.365, 1.005, 18.923], [8.661, 5.152, 24.783], [6.913, 5.478, 22.967], [1.155, 5.346, 17.59], [6.918, 8.007, 22.769], [1.664, 7.96, 24.723], [6.917, 0.23, 22.966], [1.666, 10.401, 24.782], [5.138, 5.291, 19.51], [10.414, 4.006, 24.358], [8.766, 9.234, 20.277], [6.758, 6.683, 19.214], [6.798, 4.628, 20.593], [8.667, 1.343, 23.257], [10.412, 5.478, 22.969], [3.495, 0.94, 19.112], [8.452, 4.067, 11.135], [1.647, 6.676, 21.109], [10.416, 6.921, 19.074], [10.381, 5.662, 15.499], [3.812, 0.708, 15.211], [4.976, 10.286, 18.825], [5.4, 0.517, 17.151], [4.388, 6.377, 14.085], [0.498, 0.095, 16.143], [6.845, 9.424, 16.263], [2.864, 0.267, 16.699], [5.15, 3.208, 19.218], [0.418, 4.474, 12.006], [3.356, 6.539, 19.053], [8.105, 3.352, 18.897], [5.083, 9.354, 20.544], [0.859, 9.555, 14.734], [2.832, 5.15, 15.593], [8.988, 8.812, 17.28], [6.502, 2.6, 17.324], [3.555, 7.611, 15.742], [1.178, 4.48, 15.851], [4.361, 3.892, 14.174], [6.778, 1.035, 19.244], [6.712, 9.241, 18.581]]}, "structure_after_r2SCAN": {"cell_angstrom": [10.5, 10.5, 30.0], "elements": "O O O O O O Si O O O O O Si Si O O Si O O Si O O Si Si O O O Si O Si Si O O O O O Si O O O Si O O Si Si Si O Si Si Si Si Si O O Si Si O O O O O Si O O Si O O O O O O O Hf O Hf Hf O Hf Hf Hf O Hf O O O O O O O Hf Hf O Hf Hf O O O O Hf O O O Hf O O O O Hf O O O O O Hf O O O Hf Hf Hf O Hf O O O Hf Hf O O O O O O O O O O Hf Hf O O O Hf O O O O O O W W O O O Ho O O O O O O W O O Ho Ho W Ho O O", "tags": "11011101000011110100001111110101011001101010001011111001111110011000000121112121222212212121211121221121211211122111211112222122112212222121112211111111111111111111111111", "positions_angstrom": [[6.411, 3.178, 14.941], [6.316, 7.62, 13.024], [5.738, 10.232, 6.329], [8.617, 4.01, 13.546], [2.156, 0.457, 14.117], [4.36, 0.738, 10.811], [6.43, 6.566, 7.557], [9.815, 8.108, 14.175], [1.25, 0.537, 7.442], [0.655, 1.933, 5.322], [3.642, 8.702, 6.767], [6.142, 5.999, 9.079], [7.177, 4.356, 14.182], [5.23, 6.988, 10.012], [10.043, 1.449, 9.106], [6.291, 10.162, 12.296], [0.728, 7.141, 7.958], [2.235, 1.696, 9.499], [9.621, 7.134, 5.412], [8.644, 1.46, 8.297], [10.139, 5.967, 7.716], [3.02, 0.403, 5.649], [5.344, 6.316, 12.881], [10.248, 0.684, 11.823], [8.432, 8.672, 11.924], [8.819, 1.41, 11.592], [0.611, 8.026, 11.908], [9.257, 4.657, 12.182], [0.461, 9.756, 5.217], [6.813, 8.697, 11.888], [0.999, 1.764, 8.479], [4.723, 6.305, 11.377], [2.16, 6.698, 7.306], [0.907, 7.596, 9.493], [6.365, 2.218, 11.617], [4.944, 6.432, 6.843], [1.363, 0.512, 5.826], [7.661, 2.281, 9.29], [10.311, -0.107, 13.253], [7.773, 0.113, 8.07], [3.281, 0.434, 9.663], [8.379, 9.39, 5.9], [7.2, 5.665, 15.112], [7.14, 9.61, 6.957], [4.124, 10.233, 6.707], [3.674, 7.267, 7.478], [2.894, 3.567, 12.421], [10.28, 2.947, 6.307], [1.054, 8.83, 10.534], [9.636, 7.761, 12.564], [1.349, 3.228, 12.471], [7.796, 2.475, 10.892], [5.631, 4.749, 17.208], [0.056, 8.493, 7.363], [9.87, 8.713, 5.91], [5.38, 0.993, 12.04], [0.919, 1.791, 11.867], [0.036, 10.086, 10.651], [6.1, 4.84, 12.99], [5.72, 7.258, 16.35], [4.56, 9.416, 14.926], [9.252, 5.818, 6.36], [8.962, 2.128, 6.845], [6.145, 8.265, 10.472], [6.616, 5.933, 16.638], [9.746, 4.379, 5.716], [3.961, 7.389, 9.073], [6.796, 8.162, 7.621], [7.65, 5.815, 6.765], [4.055, 0.388, 8.2], [0.745, 3.134, 7.622], [2.477, 9.58, 10.162], [4.842, 6.349, 22.966], [0.673, 2.676, 16.478], [3.028, 7.743, 20.246], [8.235, -0.201, 18.312], [4.841, 2.465, 24.439], [6.622, 7.88, 20.223], [3.091, 3.761, 24.069], [9.922, 7.004, 16.795], [1.342, 2.465, 24.441], [6.593, 9.012, 24.066], [10.092, -0.018, 22.68], [6.592, 2.511, 22.484], [4.797, 6.565, 20.808], [4.844, 7.717, 24.437], [4.841, 10.157, 24.491], [0.948, 3.316, 14.063], [3.09, 2.51, 22.484], [8.154, 5.056, 19.251], [3.092, 9.011, 24.066], [8.365, 1.462, 20.816], [6.589, 3.761, 24.069], [10.159, 2.227, 20.26], [1.432, 2.805, 18.916], [1.034, 7.996, 16.219], [3.092, -0.017, 22.677], [4.645, 1.358, 13.439], [8.34, 6.347, 22.967], [10.095, 7.761, 22.48], [3.925, 2.282, 15.701], [8.152, 5.763, 17.311], [10.092, 9.009, 24.068], [1.348, 1.372, 20.918], [3.093, 5.234, 22.68], [3.812, 8.749, 17.848], [4.833, 1.396, 20.934], [1.341, 6.347, 22.964], [7.643, 0.598, 16.622], [9.122, 6.258, 12.292], [3.062, 4.288, 20.184], [8.342, 7.716, 24.438], [8.341, 10.158, 24.496], [6.542, 2.373, 20.3], [9.985, 4.225, 19.955], [2.167, 8.49, 14.152], [10.093, 2.509, 22.487], [10.168, 7.935, 20.392], [1.354, 5.017, 19.278], [3.131, 2.295, 20.278], [8.301, 6.532, 20.808], [4.843, 1.098, 22.966], [3.093, 7.76, 22.482], [1.341, 4.907, 24.492], [4.841, 4.907, 24.493], [1.224, 1.148, 17.574], [1.342, 1.097, 22.968], [8.343, 2.466, 24.442], [1.373, 8.865, 20.007], [10.063, 0.787, 18.683], [8.338, 4.907, 24.495], [6.59, 5.233, 22.679], [0.86, 5.158, 17.358], [6.595, 7.762, 22.481], [1.341, 7.715, 24.436], [6.594, -0.015, 22.679], [1.343, 10.156, 24.494], [4.833, 5.062, 19.218], [10.091, 3.761, 24.071], [8.467, 9.003, 20.019], [6.453, 6.453, 18.892], [6.495, 4.4, 20.311], [8.344, 1.098, 22.97], [10.089, 5.233, 22.681], [3.211, 0.702, 18.864], [8.312, 4.008, 11.04], [1.346, 6.44, 20.836], [10.135, 6.721, 18.809], [10.205, 5.525, 15.219], [3.656, 0.548, 15.097], [4.711, 10.092, 18.579], [5.114, 0.339, 16.867], [4.249, 6.214, 14.035], [0.246, -0.03, 16.01], [6.591, 9.23, 16.008], [2.611, 0.096, 16.51], [4.847, 2.983, 18.946], [0.296, 4.316, 11.852], [3.059, 6.336, 18.754], [7.791, 3.102, 18.626], [4.762, 9.11, 20.254], [0.714, 9.42, 14.627], [2.623, 4.929, 15.447], [8.697, 8.607, 17.025], [6.205, 2.385, 17.06], [3.391, 7.472, 15.686], [0.95, 4.299, 15.64], [4.19, 3.771, 14.089], [6.428, 0.79, 18.976], [6.441, 9.022, 18.315]]}, "notes_on_the_results": {"known_limit": "Where our DFT code holds a lanthanide's 4f shell in the core, it uses pslibrary's PAW files with an added f projector. That projector was set by agreement with VASP, so a repeat in VASP isn't wholly independent. "}, "run_times": ["melt and quench of 2 cells with the learned potential PET-MAD, 64 runs (170 atoms): 2,266 to 6,085 s each on 4 vCPUs (AMD EPYC, Intel Xeon).", "r²SCAN relaxation in our DFT code, 127 runs (170 atoms): 151 to 2,371 s each on 16 vCPUs (AMD EPYC, Intel Xeon).", "HSE06 single point in our DFT code, 4 runs (170 atoms): 523 to 592 s each on 16 vCPUs (AMD EPYC)."]}